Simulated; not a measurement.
{"material": "amorphous Hf₇₈Si₂₂ oxynitride with 50% N", "nominal_atomic_percent": {"Hf": 30.0, "N": 30.77, "O": 30.77, "Si": 8.46}, "how_its_cells_were_made": "The learned potential PET-MAD-S 1.6 cooled 6 melts of about 102 atoms (starting temperature 4100 to 4500 K) at 91 to 99 K/ps, with its pressure corrected to DFT's, to 45% of their starting temperature, and then to 300 K in a few ps. VASP, in r²SCAN+rVV10 without spin, then relaxed each glass's atoms and volume at 0 K. Springs kept the hot anions from pairing. So fast a quench leaves more disorder than a real glass has, and the composition may really crystallise or unmix.", "cells": 6, "density": {"method": "The volume that VASP's r²SCAN+rVV10 gave after the learned potential's quench.", "known_error": "It was 4% from the measured density (root mean square) in 45 oxide glasses and dense films.", "g_per_cm3": 8.55}, "thermal_conductivity": {"method": "Calculated by the harmonic theory of Allen and Feldman, in r²SCAN+rVV10 without spin, by our plane-wave PAW DFT code. That relaxed each cell's atoms again at its volume, to 0.003 eV/Å, and found its force constants by perturbation theory, at 500 eV and Γ. They were interpolated to 4×4×4 wavevectors, with the long-ranged forces of the Born charges. A mode's diffusivity sums its couplings to the others by the heat flux, and we gave that sum's delta function a Gaussian's standard deviation of 1.2 to 1.3 meV, which is four spacings of the lower half of the modes. The modes have Bose–Einstein statistics, and the structure is frozen at every temperature. Anharmonicity, the long free paths of sound waves, any electrons' heat and a film's interfaces are left out.", "known_error": "It usually reads low, and it failed its check on films. For about 55 bulk oxide glasses at room temperature, it gave a median 0.8 of the measured value, and 0.65 to 1.1 for eight in ten. About a quarter of those were measured as diffusivities, which we multiplied by our own heat capacities. For 19 oxide and nitride films the median was 0.8 too, but that range was 0.5 to 1.6, and it predicted the changes between one laboratory's films no better than assuming none. In–Zn and In–Ga–Zn oxides read 0.45 to 0.75, and no oxide of Hf or Zr could be checked. Other temperatures are nearly unchecked, and the cold values can be much lower still, as Si₃N₄'s was at 100 K.", "numerical_tests": "In tests on three to fourteen oxide cells each, other k-points, a higher cutoff or HSE06 moved the value at 300 K by under 2%. Twice the atoms moved Al₂O₃'s by 2%, and SiO₂'s by −1 ± 8%. VASP's force constants, with our own sum, agreed within 3% in two cells.", "cautions": ["Some of these results are doubtful; see the notes after them."], "at_300_k_w_per_m_k": 0.713, "its_standard_error_over_the_cells": 0.02, "by_cell_at_300_k_w_per_m_k": {"1": 0.712, "2": 0.713, "3": 0.685, "4": 0.701, "5": 0.784, "6": 0.682}, "thermal_diffusivity_at_300_k_mm2_per_s": 0.305, "by_temperature_w_per_m_k": {"100 K": 0.352, "150 K": 0.478, "200 K": 0.579, "250 K": 0.655, "300 K": 0.713, "400 K": 0.788, "500 K": 0.832, "600 K": 0.859}, "notes_on_the_results": {"cautions": ["In cell 1, some interpolated modes away from Γ are imaginary, and are left out."]}}, "minimum_thermal_conductivity": {"method": "Cahill and Pohl's formula, for comparison, with the speeds of sound from Voigt's averages of VASP's r²SCAN+rVV10 elastic constants. For those a learned potential proposed how the ions follow a strain.", "known_error": "For about 75 oxides and nitrides, the value at 300 K was a median 1.0 times the measured one, and 0.7 to 1.6 for eight in ten. Such cells' Young's moduli average about a fifth under the measured ones, so the speeds are probably a tenth low.", "longitudinal_and_transverse_speeds_km_per_s": [5.11, 2.69], "at_300_k_w_per_m_k": 0.96, "at_high_temperature_w_per_m_k": 1.1}, "thermodynamics": {"method": "Our harmonic sums over the same r²SCAN+rVV10 modes of our DFT code, at constant volume.", "known_error": "They weren't checked against measurements. They leave out anharmonicity, expansion, the glass transition and the configurational entropy.", "heat_capacity_j_per_g_k": {"100 K": 0.114, "150 K": 0.168, "200 K": 0.212, "250 K": 0.246, "300 K": 0.273, "400 K": 0.309, "500 K": 0.331, "600 K": 0.345}, "vibrational_entropy_at_300_k_j_per_k_and_mole_of_atoms": 18.9, "zero_point_energy_mev_per_atom": 76.5}, "vibrations": {"method": "Our sums over the same harmonic r²SCAN+rVV10 modes and Allen–Feldman diffusivities of our DFT code, with the cells pooled. A participation ratio is 1 where all atoms share a mode's energy equally.", "known_error": "They weren't checked against measurements. In four cells of various glasses, VASP's wavenumbers agreed within about 5 cm⁻¹ (root mean square). So small a cell describes the lowest band poorly, and overstates a localised mode's participation ratio.", "columns": ["per cent of the modes", "their mean diffusivity in mm²/s", "per cent of the conductivity at 300 K", "their mean participation ratio at Γ", "per cent of the infrared intensity at Γ, by the Born charges of every cell"], "by_wavenumber_per_cm": {"0 to 100": [9.7, 0.504, 22.1, 0.21, 0.8], "100 to 200": [18.5, 0.327, 26.7, 0.25, 3.4], "200 to 300": [12.9, 0.229, 12.0, 0.31, 12.8], "300 to 400": [11.5, 0.266, 11.1, 0.3, 13.9], "400 to 500": [11.8, 0.284, 10.6, 0.29, 17.8], "500 to 600": [11.6, 0.277, 8.6, 0.29, 18.4], "600 to 700": [7.6, 0.286, 4.8, 0.24, 9.4], "700 to 800": [6.1, 0.221, 2.4, 0.18, 7.6], "800 to 900": [5.1, 0.157, 1.1, 0.13, 6.6], "900 to 1000": [3.6, 0.13, 0.5, 0.08, 6.3], "1000 to 1100": [1.2, 0.084, 0.1, 0.04, 2.2], "1100 to 1200": [0.3, 0.037, 0.0, 0.02, 0.5], "1200 to 1300": [0.1, 0.019, 0.0, 0.01, 0.1]}}, "dielectric_response": {"method": "Perturbation theory in r²SCAN+rVV10 by our DFT code, on a shifted 2×2×2 mesh, with the ions' part from the harmonic modes at Γ. One soft mode can dominate that part in a cell, so these are medians over every cell.", "known_error": "These weren't themselves checked against measurements. In 356 oxide cells both constants were a median 2% above those of a method in VASP, whose static constant erred by about 25% against measured oxides. That one was 1.6 to 1.8 times too high for five of nine films with much La or Zr, and only 0.4 to 0.6 of the four highest measured constants, those of Nb₂O₅, SrTa₂O₆, LaLuO₃ and a bismuth borate.", "electronic_dielectric_constant": 5.31, "static_dielectric_constant": 21.2, "mean_born_charges_e": {"Hf": 4.76, "N": -3.06, "O": -2.54, "Si": 3.45}}, "run_times": ["r²SCAN+rVV10 relaxation, perturbation theory with a field and Allen–Feldman sums in our DFT code, 6 runs (96 to 104 atoms): 880 to 1,042 s each on 16 vCPUs (AMD EPYC)."]}